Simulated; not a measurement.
{"formula": "Ba3Bi2(PO4)4", "space_group": "C2/c", "property": "point defect", "of": {"defect": "F on O's site", "site": ["O", "8f", 0.0737, 0.0889, 0.0467]}, "method": {"name": "r²SCAN supercell at one k-point, searched from several starting structures in PBEsol, corrected for its size, and set against HSE06's band edges", "program": "VASP 6.6.1, with our DFT code for the band edges and the permittivity, and pydefect 0.10.1 for the correction"}, "notes": ["The remaining notes are on the crystal's structure and ground state.", "With spin–orbit coupling a gap in r²SCAN is usually too narrow, so it needn't be nearer the real one than the gap without."], "caution": "Some of these results are doubtful; see the notes after them.", "structure": {"cell": {"a": 20.474, "b": 8.804, "c": 8.739, "beta": 109.99}, "sites": [["Ba", "4e", 0, 0.0548, 0.25], ["Ba", "8f", 0.2166, 0.0622, 0.7744], ["Bi", "8f", 0.0812, 0.4418, 0.6843], ["P", "8f", 0.1112, 0.2127, 0.9876], ["P", "8f", 0.1447, 0.3061, 0.4508], ["O", "8f", 0.0651, 0.319, 0.4031], ["O", "8f", 0.0737, 0.0889, 0.0467], ["O", "8f", 0.0795, 0.3736, -0.0034], ["O", "8f", 0.0949, 0.1934, 0.7987], ["O", "8f", 0.1695, 0.4263, 0.3517], ["O", "8f", 0.1733, 0.358, 0.6347], ["O", "8f", 0.1708, 0.1485, 0.4386], ["O", "8f", 0.1896, 0.2079, 0.0731]], "relaxed_in": "r²SCAN", "starting_structure": "a measured one from the Crystallography Open Database"}, "values": {"host_band_gap_eV": 5.54, "stable_charges": [1, 0, -1], "transition_levels": [{"charges": "+1/0", "above_valence_band_eV": 3.9, "below_conduction_band_eV": 1.64, "kind": "electron localised at the defect"}, {"charges": "0/-1", "above_valence_band_eV": null, "below_conduction_band_eV": null}], "formation_energy_with_fermi_level_at_valence_band_top_eV": {"+1": -2.52, "0": 1.38, "-1": 5.67}, "formation_energy_with_fermi_level_in_mid_gap_eV": 0.25, "growth_for_these_energies": {"favours_the_defect": "most", "chemical_potentials_from_elements_at_0_K_eV": {"F": -3.6, "O": -2.66}, "in_equilibrium_with": ["elemental Bi", "solid BiPO₄ from the Materials Project", "solid Ba₄Bi₃F₁₇ from the Materials Project", "solid Ba₂P₂O₇ from the Materials Project"]}, "unpaired_electrons": {"+1": 0, "0": 1, "-1": 0}, "capture_of_a_carrier": {"charge_before": 0, "captures": "hole", "zero_phonon_line_eV": 3.9, "relaxation_energy_eV": 1.55, "mean_phonon_energy_meV": 48, "huang_rhys_factor": 32.3, "classical_barrier_to_nonradiative_capture_eV": 0.89, "emission_peak_if_radiative_eV": 2.35, "emission_width_at_300_K_eV": 0.75}}, "ground_state": {"method": "r²SCAN", "program": "our DFT code", "energy_above_hull_meV_per_atom": 0, "magnetic_order": "none"}, "notes_on_the_results": {"notes": ["Charges from +1 to −1 were calculated, in a supercell of 100 atoms whose images lie 11.1 Å apart. There, at one mean-value k-point, away from Γ, VASP relaxed 13 defect structures with PBEsol, and then, with r²SCAN, the best at each charge that the defect held. A relaxation stops, often at its first step in the second functional, once it is predicted to gain under 4 meV more in the first or 8 meV in the second, and that gain is counted. One that runs out of steps may have up to 50 meV left. The size correction (after Kumagai and Oba) uses a static permittivity of 9 to 26 by axis. Of three sites it is on the one that is lowest at a charge of +1, by 0.29 and 0.62 eV in PBEsol. Its other charges were started only there, and on another site its levels may differ. Of the eight sites that O has, only three were calculated.", "Aligned by the mean electrostatic potential, HSE06's valence-band top lies 0.80 eV below r²SCAN's, and its conduction-band bottom 0.26 eV above r²SCAN's, whose gap is 4.48 eV with the supercell's settings. These values leave out spin–orbit coupling, which narrows the ground state's gap by 0.78 eV. Unless it is said below, a deep level stays put while those edges move, so its depth changes by that edge's shift.", "At the level (+1/0) the electron is localised on a single Bi (one with 5 O neighbours). Its energy is taken from the orbital that it fills, in the distorted cell with that orbital empty, since r²SCAN would spread it out, and moves with the conduction-band bottom from r²SCAN to HSE06. The level (0/−1) isn't settled, since if the localised electron comes out too deep, it comes out too near the conduction band. The crossing (+1/−1) doesn't depend on that, and lies 4.10 eV above the valence-band top.", "At a charge of +1, it has 1 P at 1.62 Å, where O had 1 P at 1.52 Å. At a charge of −1, it has 1 P at 1.65 Å, where O had 1 P at 1.52 Å, and one O atom has moved 1.0 Å off its site. At a charge of 0 the defect has the localised electron. 60% of its orbital is on one Bi, with 8% on one O nearby. The Bi's 5 bonds to O, of 2.20 to 2.55 Å, change by between −0.14 and +0.41 Å.", "At a charge of 0 the defect can capture a hole from the valence-band top, which frees 3.90 eV. The atoms then move, by 6.2 amu^½ Å in mass-weighted distance, and give 1.55 eV to phonons, so the emission peaks at 2.35 eV. Of that relaxation, 0.38 eV is the correction for the cell's size, mostly for the ions' polarisation beyond it. The motion and its forces are only those within the cell. By the forces that set off that motion, the phonons' mean energy is 48 meV, and so the Huang–Rhys factor is 32. That makes the band 0.64 eV wide at half its height in the cold, and 0.75 eV at 300 K. The two states' parabolas cross 0.89 eV up, which is the classical barrier to capture without light. Any error in HSE06's gap passes into these energies. Stiff modes rule the phonons' mean energy, so the Huang–Rhys factor is a lower bound. The hole is taken from its band's edge, though by this method it first traps itself in this crystal, by 1.18 eV, which would lower the zero-phonon line by as much. In our tests in GaN, this method's emission peaks were 0.15 to 0.9 eV too low.", "By this method an electron also traps itself in the perfect crystal, by 1.32 eV, so no more than the rest of its depth binds it to the defect.", "These numbers aren't settled, and are only for information. Counted from the valence-band top, the runs put the level (0/−1) at 4.30 eV.", "F₂ and O₂ are taken as no richer than at 1000 K and 1 bar, and all else is at 0 K. With the Fermi level less than 2.52 eV above the valence-band top its energy is below zero, so it would form until it had pushed the Fermi level back.", "The charge 0 is stable by only 0.20 eV, which is within this method's error, so it may not be stable at all. Only the nearest neighbours are listed, so longer bonds may be left out. In such a compound of Bi, HSE06's gap may be too wide as well as too narrow, and the levels' depths err with it. The edges' error also passes into the formation energies of charged states, and of those with a shallow or localised carrier.", "The remaining notes are on the crystal's structure and ground state.", "The ground state's band edges weren't searched for again with spin–orbit coupling, so its gap with that may be too wide.", "Without spin–orbit coupling, a wide gap in r²SCAN of an oxide of Bi is typically within about 10% of the measured edge of absorption."], "on_the_method": {"known_error": "Twenty donors' levels were 0.15 eV from measured ones on average, but the seven deeper than 0.1 eV were 0.4 off and the worst 1.4; formation energies were 0.5 eV off for Schottky and Frenkel pairs, nearly all in halides, and a like calculation of neutral oxygen vacancies was 0.8 eV off."}}, "run_times": {"this_property": ["Our DFT code, r²SCAN single point (50 atoms, 16 k-points): 9 s on 16 vCPUs (AMD EPYC).", "Our DFT code, HSE06 single point with band energies (50 atoms, 9 k-points, bands at 2 k-points): 3.1 min on 16 vCPUs (AMD EPYC).", "Our DFT code, r²SCAN single point with band energies (50 atoms, 32 k-points, bands at 4 k-points): 10 s on 16 vCPUs (AMD EPYC).", "Our DFT code, r²SCAN DFPT Γ-point phonons, permittivity and Born charges with their ground state (50 atoms, 16 k-points, further k-points of its own for the field's response): 2.1 min on 16 vCPUs (AMD EPYC).", "pydefect, finite-size charge corrections, 21 runs: 2 to 6 s each on 4 vCPUs, summing to 60 s.", "Its runs, timed or not, include those on the perfect crystal, and any on an element, but not those behind its hull of competing phases."]}}